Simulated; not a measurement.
{"formula": "C8H16CuN2O5", "space_group": "Pmmn", "property": "band gap", "method": {"name": "HSE06, without phonons or spin–orbit coupling", "program": "dft", "known_error": "In our tests on nine magnetic oxides of copper, HSE06's gap was always wider than the measured one, by 1.4 eV on average."}, "notes": ["Whether the gap is direct is judged in the zone of the magnetic cell, which is twice as large as the crystal's primitive cell and folds its bands.", "Excitations within a partly filled d shell can absorb light far below this gap.", "The remaining notes are on the crystal's structure and ground state.", "r²SCAN binds monovalent Cu in oxides too weakly against divalent Cu and the metal, by about 0.1 eV for each Cu atom in our test against measurement. So it makes Cu₂O unstable against CuO and Cu, though the real one is stable.", "r²SCAN+rVV10 can choose the wrong magnetic order, or give one to a crystal that really has none."], "structure": {"origin_choice": 2, "cell": {"a": 6.731, "b": 11.787, "c": 6.244}, "sites": [["N", "4f", 0.5583, 0.25, 0.1601], ["H", "4e", 0.25, 0.1833, 0.7184], ["H", "4e", 0.25, 0.5644, 0.3576], ["H", "8g", 0.0731, 0.6497, 0.1134], ["H", "8g", 0.0807, 0.5732, 0.8707], ["H", "8g", 0.0749, 0.6751, 0.5381], ["Cu", "2a", 0.25, 0.25, 0.1666], ["C", "4e", 0.25, 0.0282, 0.3859], ["C", "4f", 0.6348, 0.25, 0.3821], ["C", "8g", 0.1353, 0.6483, 0.9523], ["O", "2a", 0.25, 0.25, 0.8126], ["O", "4e", 0.25, 0.0613, 0.5744], ["O", "4e", 0.25, 0.0855, 0.2143]], "relaxed_in": "r²SCAN+rVV10", "starting_structure": "a measured one from the Crystallography Open Database"}, "values": {"band_gap_eV": 3.5, "gap_type": "indirect, but nearly direct", "least_direct_gap_eV": 3.52, "sizes_of_the_largest_moments_within_atomic_spheres_μB": {"Cu": 0.72}}, "ground_state": {"method": "r²SCAN+rVV10", "program": "dft", "energy_above_hull_meV_per_atom": 181, "band_gap_eV": 1.53, "magnetic_order": "antiferromagnetic"}, "notes_on_the_results": {"notes": ["The remaining notes are on the crystal's structure and ground state.", "Its volume ends 6% smaller than in the measured structure from which it began. The calculation leaves out thermal and zero-point expansion."]}, "run_times": {"this_property": ["HSE06 single point with band energies (128 atoms, 8 k-points, bands at 4 k-points, spin-polarised): 2.2 min on 32 vCPUs (AMD EPYC)."]}}